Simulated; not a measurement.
{"formula": "Cr5O12", "space_group": "Pbcn", "property": "dielectric response", "method": {"name": "r²SCAN+U (U = 1 eV on Cr) finite displacements for the vibrations and the Born charges, by forces and Berry phases, and HSE06 perturbation theory for the electronic permittivity, at 0 K, in its magnetic order", "program": "dft", "known_error": "In our tests of this method on magnetic insulators in which HSE06 gave a value, most of them with a U, the electronic permittivity was typically 5% from the measured one (12 crystals, whose mean errors reached 10%), and the static one typically 7% (15, many measured at room temperature, whose mean errors reached 21%)."}, "notes": ["Perturbation theory here doesn't take r²SCAN with spin, so the electronic permittivity is HSE06's, on the same structure.", "The indices and the reflectance, at normal incidence, hold well below the gap and above the vibrations, and the polarisability is by Clausius and Mossotti's relation. A single permittivity is a mean over directions, and the single index and the reflectance follow from the mean electronic permittivity. The principal indices are listed lowest first, and the birefringence is their spread.", "Tensors have x along a and y in the plane of a and b, and a Born tensor is that of the atom at its site's listed position, with a row for each direction of the field. An element's sites are numbered in the structure's order.", "The listed frequencies are harmonic, at Γ and transverse, with each degenerate set given once. Stability away from Γ wasn't calculated.", "The remaining notes are on the crystal's structure and ground state.", "In our tests on oxides, the gap in r²SCAN with a U missed measured ones by 0.5 eV on average, and was about as often too wide as too narrow.", "r²SCAN+U can choose the wrong magnetic order, or give one to a crystal that really has none."], "structure": {"cell": {"a": 12.022, "b": 8.213, "c": 8.19}, "sites": [["Cr", "4c", 0, 0.1054, 0.25], ["Cr", "8d", 0.0869, 0.2521, 0.6101], ["Cr", "8d", 0.172, 0.3892, 0.9743], ["O", "8d", 0.0707, 0.2241, 0.3758], ["O", "8d", 0.0794, 0.2753, 0.8544], ["O", "8d", 0.0798, 0.0138, 0.6421], ["O", "8d", 0.0998, 0.4863, 0.5916], ["O", "8d", 0.2465, 0.4926, 0.8598], ["O", "8d", 0.2477, 0.2294, 0.589]], "relaxed_in": "r²SCAN+U (U = 1 eV on Cr)", "starting_structure": "a calculated one from the Materials Project"}, "values": {"static_permittivity": 8.45, "electronic_permittivity": 4.71, "ionic_permittivity": 3.74, "refractive_index": 2.17, "principal_refractive_indices": [2.159, 2.163, 2.186], "birefringence": 0.027, "reflectance_below_the_gap": 0.136, "electronic_polarisability_Å3_per_formula_unit": 26.7, "static_permittivity_tensor": [[8.6, 0, 0], [0, 8.42, 0], [0, 0, 8.33]], "electronic_permittivity_tensor": [[4.68, 0, 0], [0, 4.78, 0], [0, 0, 4.66]], "born_charges_e": [{"site": "Cr1", "mean": 4.04, "tensor": [[3.34, 0, -0.05], [0, 4.2, 0], [0.18, 0, 4.58]]}, {"site": "Cr2", "mean": 3.98, "tensor": [[3.97, 0.65, 0.17], [-0.82, 3.88, 1.1], [-0.58, -0.61, 4.09]]}, {"site": "Cr3", "mean": 3.74, "tensor": [[4.08, -0.47, 0.86], [-0.16, 3.77, 0.74], [0.5, 0.22, 3.37]]}, {"site": "O1", "mean": -1.78, "tensor": [[-1.14, -0.75, -1.09], [-0.84, -1.47, -1.48], [-1.03, -1.32, -2.74]]}, {"site": "O2", "mean": -2.28, "tensor": [[-2.8, -1.11, -1.03], [-1.3, -1.46, -1.07], [-0.67, -0.85, -2.6]]}, {"site": "O3", "mean": -1.57, "tensor": [[-1.15, -1.12, 0.75], [-0.85, -2.22, 0.93], [0.9, 1.38, -1.35]]}, {"site": "O4", "mean": -1.67, "tensor": [[-1.16, -1.13, 0.72], [-1.02, -2.68, 1.22], [0.62, 1.01, -1.16]]}, {"site": "O5", "mean": -0.69, "tensor": [[-0.72, -0.5, 0.52], [-0.48, -0.55, 0.35], [0.46, 0.5, -0.79]]}, {"site": "O6", "mean": -1.75, "tensor": [[-2.76, 1.36, 1.25], [1.14, -1.38, -0.84], [0.93, -0.65, -1.12]]}], "infrared_active_frequencies_cm-1": [83, 105, 124, 125, 143, 150, 163, 163, 167, 176, 177, 179, 187, 206, 211, 213, 217, 225, 235, 237, 243, 248, 261, 261, 271, 273, 285, 289, 305, 319, 336, 342, 352, 358, 359, 365, 372, 375, 379, 381, 388, 410, 413, 418, 427, 430, 440, 443, 444, 444, 453, 459, 471, 478, 494, 498, 707, 735, 768, 851, 853, 865, 867, 884, 887, 891, 896, 913, 935, 937, 969, 1093, 1097, 1100], "permittivity_that_each_adds": [0.01, 0.01, 0.0, 0.0, 0.0, 0.0, 0.0, 0.01, 0.0, 0.0, 0.0, 0.01, 0.01, 0.0, 0.01, 0.01, 0.04, 0.06, 0.01, 0.0, 0.02, 0.05, 0.04, 0.04, 0.0, 0.03, 0.05, 0.0, 0.06, 0.0, 0.21, 0.23, 0.02, 0.12, 0.03, 0.1, 0.02, 0.02, 0.0, 0.0, 0.15, 0.02, 0.0, 0.05, 0.09, 0.17, 0.09, 0.07, 0.04, 0.04, 0.02, 0.05, 0.01, 0.05, 0.11, 0.13, 0.26, 0.13, 0.2, 0.05, 0.04, 0.19, 0.05, 0.19, 0.14, 0.0, 0.03, 0.02, 0.01, 0.0, 0.04, 0.01, 0.01, 0.01], "other_optical_frequencies_cm-1": [90, 98, 105, 107, 111, 117, 118, 126, 133, 140, 141, 142, 144, 144, 151, 152, 160, 163, 164, 166, 172, 175, 176, 179, 189, 190, 190, 199, 203, 208, 213, 217, 218, 224, 230, 234, 239, 248, 251, 256, 258, 269, 272, 280, 282, 291, 297, 297, 300, 311, 311, 317, 322, 329, 333, 337, 337, 349, 352, 366, 367, 372, 374, 381, 381, 384, 385, 393, 398, 398, 408, 408, 409, 409, 415, 417, 419, 427, 436, 437, 437, 438, 441, 445, 446, 448, 453, 459, 459, 460, 461, 465, 471, 471, 480, 482, 484, 710, 713, 752, 755, 771, 855, 855, 856, 858, 871, 871, 875, 880, 883, 883, 885, 891, 892, 910, 932, 934, 948, 951, 959, 976, 1094, 1098, 1100, 1100, 1102], "highest_polar_longitudinal_frequency_cm-1": 1106}, "ground_state": {"method": "r²SCAN+U", "program": "dft", "energy_above_hull_meV_per_atom": 15, "magnetic_order": "antiferromagnetic"}, "notes_on_the_results": {"notes": ["Of the 3.74 that the ions add to the mean permittivity, 0.26 comes from the vibration at 707 cm⁻¹ (kinetic energy 70% O and 30% Cr). The lowest vibration that adds 0.1 or more is at 336 cm⁻¹ (69% O and 31% Cr), and adds 0.21. The polar vibrations' mean frequency, weighted by what each adds and taken over inverse squares, is 425 cm⁻¹. That leaves out those under 217 cm⁻¹, which together add only 0.07.", "The lowest optical vibration's kinetic energy is 58% Cr and 42% O, and the highest one's 75% O and 25% Cr.", "The structure's symmetry forbids piezoelectricity.", "For comparison, the crystal was relaxed again and calculated wholly in PBEsol, with a U of 2.8 eV on Cr. Its volume there is 0.1% larger. Its gap on the k-mesh is then 1.73 eV. That gives a mean electronic permittivity of 5.86 and a static one of 9.43, with the lowest vibration at 79 cm⁻¹. That relaxation, and any run in PBEsol with phonons or Berry phases, count in this record's times, but not in its values.", "The remaining notes are on the crystal's structure and ground state.", "The crystal lies 15 meV per atom above another structure of this formula, one from the Materials Project in space group Pbcn too but with its atoms arranged differently."]}, "run_times": {"this_property": ["r²SCAN+U finite-difference Γ-point phonons with their ground state (68 atoms, 24 k-points, spin-polarised): 2.9 h on 16 vCPUs (AMD EPYC).", "r²SCAN+U single point with Berry-phase polarisation, 43 runs (68 atoms, 48 k-points, spin-polarised): 7.3 to 21 min each on 32 vCPUs, summing to 8.2 h.", "r²SCAN+U single point with Berry-phase polarisation, 9 runs (68 atoms, 48 k-points, spin-polarised): 84 to 93 s each on one H100 GPU, summing to 13 min.", "HSE06 single point (68 atoms, 8 k-points, spin-polarised): 2.6 min on 16 vCPUs (AMD EPYC).", "HSE06 DFPT permittivity and Born charges with their ground state (68 atoms, 8 k-points, further k-points of its own for the field's response, spin-polarised): 28 min on 32 vCPUs (AMD EPYC).", "PBEsol+U single point (68 atoms, 18 k-points, spin-polarised): 77 s on 4 vCPUs (Intel Xeon 6975P-C).", "PBEsol+U single point (68 atoms, 75 k-points, spin-polarised): 5 s on one H100 GPU.", "PBEsol+U relaxation (68 atoms, 18 k-points, spin-polarised, 5 steps): 5 s on one H100 GPU.", "PBEsol+U single point with band energies, 2 runs (68 atoms, 75 k-points, spin-polarised): 5 s (bands at 5 k-points) and 6 s (bands at 58 k-points) on one H100 GPU.", "PBEsol+U DFPT Γ-point phonons, permittivity and Born charges with their ground state (68 atoms, 24 k-points, 96-point k-mesh for the field's response in a reduced basis, spin-polarised): 7.3 h on 32 vCPUs (AMD EPYC).", "Together these used 556 vCPU-hours and 13 min of an H100."]}}